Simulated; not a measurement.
{"formula": "Pt2Si3", "space_group": "P6_3/mmc", "property": "phonon spectrum", "method": {"name": "harmonic phonons by finite displacements in r²SCAN", "program": "Our DFT code for the forces and phonopy 4.13 for the interpolation, with our own scripts for the force constants and sums", "known_error": "In our tests of r²SCAN, 11 of 136 crystals with a measured structure had an imaginary mode, and in 7 crystals whose lowest mode was at 20i to 73i cm⁻¹, VASP's lay within 9 cm⁻¹ of it."}, "notes": ["The force constants are from frozen waves at 4 distinct wavevectors, on a superlattice that is at least 7 Å across. The softest waves were calculated again with more k-points.", "The electrons are smeared by 0.15 eV, which weakens any anomaly that comes from the Fermi surface.", "The zone's boundary is listed only where a wave doubles the cell.", "In a metal an imaginary mode can depend on the functional: in our test on a compound without moments, one of about 70i cm⁻¹ in r²SCAN was a real 75 in PBEsol.", "The k-points can move a metal's low modes far: in our tests a denser mesh raised one by half in one metal, and made a large imaginary one real in another.", "The dispersion's lines are in the reciprocal axes of the conventional cell, and run from Γ up to the wave that doubles the primitive cell. A point with * is interpolated, which is least sure for the lowest branches, and can make a real mode imaginary. On a superlattice under 10 Å across, a low mode with * can be off by half or more, as one was in our test of HfVGe. A mode with * that lies below the lowest calculated one may be the interpolation's own error.", "A negative frequency is an imaginary one.", "The values leave out spin–orbit coupling."], "caution": "Some of these results are doubtful; see the notes after them.", "values": {"has_imaginary_modes": true, "most_imaginary_frequency_cm-1": -25, "most_imaginary_at": "Γ", "highest_frequency_cm-1": 411, "optical_frequencies_at_gamma_cm-1": [-25, -25, -16, -16, 47, 47, 127, 149, 150, 152, 182, 235, 235, 236, 236, 298, 298, 299, 299, 323, 330, 334, 337, 344, 344, 345, 345], "frequencies_at_zone_boundary_cm-1": {"A": [-25, -25, -25, -25, 37, 37, 37, 37, 80, 80, 153, 153, 174, 174, 237, 237, 237, 237, 298, 298, 298, 298, 329, 329, 332, 332, 346, 346, 346, 346], "M": [46, 64, 64, 73, 94, 96, 122, 122, 124, 128, 154, 155, 162, 165, 247, 247, 269, 286, 291, 296, 299, 300, 303, 311, 356, 357, 374, 396, 402, 411], "L": [50, 50, 86, 86, 87, 87, 117, 117, 133, 133, 143, 143, 167, 167, 246, 246, 274, 274, 296, 296, 299, 299, 308, 308, 356, 356, 382, 382, 406, 406]}, "dispersion_cm-1": {"(ζ, 0, 0)": {"ζ = 0": [-25, -25, -16, -16, 0, 0, 0, 47, 47, 127, 149, 150, 152, 182, 235, 235, 236, 236, 298, 298, 299, 299, 323, 330, 334, 337, 344, 344, 345, 345], "ζ = 1/4*": [30, 44, 48, 52, 76, 77, 88, 94, 102, 120, 150, 152, 154, 174, 238, 240, 260, 264, 292, 294, 299, 300, 309, 314, 351, 351, 354, 366, 377, 384], "ζ = 1/2": [46, 64, 64, 73, 94, 96, 122, 122, 124, 128, 154, 155, 162, 165, 247, 247, 269, 286, 291, 296, 299, 300, 303, 311, 356, 357, 374, 396, 402, 411]}, "(ζ, ζ, 0)": {"ζ = 0": [-25, -25, -16, -16, 0, 0, 0, 47, 47, 127, 149, 150, 152, 182, 235, 235, 236, 236, 298, 298, 299, 299, 323, 330, 334, 337, 344, 344, 345, 345], "ζ = 1/3*": [81, 81, 83, 100, 101, 118, 118, 119, 119, 122, 153, 154, 161, 161, 261, 261, 274, 274, 284, 284, 297, 297, 318, 326, 379, 379, 382, 383, 392, 392], "ζ = 1/2": [46, 64, 64, 73, 94, 96, 122, 122, 124, 128, 154, 155, 162, 165, 247, 247, 269, 286, 291, 296, 299, 300, 303, 311, 356, 357, 374, 396, 402, 411]}, "(0, 0, ζ)": {"ζ = 0": [-25, -25, -16, -16, 0, 0, 0, 47, 47, 127, 149, 150, 152, 182, 235, 235, 236, 236, 298, 298, 299, 299, 323, 330, 334, 337, 344, 344, 345, 345], "ζ = 1/4*": [-27, -27, -19, -19, 23, 23, 42, 45, 45, 111, 150, 151, 163, 180, 236, 236, 236, 236, 298, 298, 299, 299, 326, 329, 332, 336, 345, 345, 346, 346], "ζ = 1/2": [-25, -25, -25, -25, 37, 37, 37, 37, 80, 80, 153, 153, 174, 174, 237, 237, 237, 237, 298, 298, 298, 298, 329, 329, 332, 332, 346, 346, 346, 346]}}, "density_of_states": {"bin_width_cm-1": 25, "percent_of_modes": [1, 3, 8, 10, 9, 5, 10, 0, 0, 5, 7, 12, 9, 2, 9, 8, 1], "percent_imaginary": 0.5}, "mean_frequency_cm-1": null, "zero_point_energy_meV_per_atom": null, "vibrational_entropy_J_per_K_mol_atoms": null, "isochoric_heat_capacity_J_per_K_mol_atoms": null}, "structure": {"cell": {"a": 3.91, "c": 12.011}, "sites": [["Pt", "4f", "1/3", "2/3", 0.1369], ["Si", "2b", 0, 0, 0.25], ["Si", "4f", "1/3", "2/3", 0.5648]], "relaxed_in": "r²SCAN", "starting_structure": "a calculated one from the Materials Project"}, "ground_state": {"method": "r²SCAN", "program": "our DFT code", "energy_above_hull_meV_per_atom": 17, "magnetic_order": "none"}, "notes_on_the_results": {"notes": ["There are imaginary modes at 2 of the 4 wavevectors that were calculated. The lowest calculated mode is 25i cm⁻¹ at Γ. It has 94% of its kinetic energy on Pt, and moves the atoms mostly perpendicular to c. Pt moves furthest. So the crystal, as calculated, would distort at 0 K, unless zero-point motion prevents it. Heat can make such a structure stable, which harmonic phonons can't show.", "The sums over the modes don't count as values, since they need every mode to be real. With every imaginary mode, which is 0.5% of all, taken as a real one of the same size, the sums over the zone give a mean frequency of 218 cm⁻¹, a zero-point energy of 40.5 meV per atom, and at 298 K an entropy of 30.0 and a heat capacity of 22.3 J/(K·mol of atoms). The lowest gap in the spectrum runs from 133 to 143 cm⁻¹."]}, "run_times": {"this_property": ["Our DFT code, r²SCAN single point, 2 runs (10 atoms): 9 s (1,176 k-points) and 10 s (576 k-points) on 4 vCPUs (AMD EPYC).", "Our DFT code, r²SCAN single point, 29 runs: from 13 s (10 atoms, 576 k-points) to 2.7 min (20 atoms, 588 k-points) on 16 vCPUs, summing to 21 min.", "phonopy, phonon spectrum and thermal properties from given force constants (10 atoms): 2 s on 4 vCPUs (AMD EPYC).", "phonopy, phonon density of states from given force constants (10 atoms): 2 s on 4 vCPUs (AMD EPYC).", "phonopy, phonon dispersion from given force constants (10 atoms): 1 s on 4 vCPUs (AMD EPYC).", "Together these used 5.7 vCPU-hours."]}}